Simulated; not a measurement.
{"formula": "La4Cu3Au", "space_group": "Pmm2", "property": "magnetic ground state among collinear orders", "method": {"name": "r²SCAN", "program": "dft", "known_error": "On metals with no moment on V to Ni or in an f shell in our tests, it told rightly whether a magnet has a net moment or is an antiferromagnet in 4 of 7, gave moments to 7 of 18 that have no magnetic order, and made weak magnets' moments several times too large. Its competing phases and elements may have used any of our builds. Put on one zero, their energies agreed within 0.13 meV per atom in nine of ten, but about one magnetic run in fifty ended in another state."}, "notes": ["The moments are spins alone, and a site's is that within a sphere whose radius is about 0.4 of its atom's shortest bond.", "A label such as La2 counts that element's sites, in the structure's order.", "The values with spin–orbit coupling rest on a further run, with no atom moved and the spins started along c. All the others leave it out.", "The polarisation is averaged over about 0.1 eV."], "caution": "Some of these results are doubtful; see the notes after them.", "structure": {"cell": {"a": 3.973, "b": 4.656, "c": 11.164}, "sites": [["La", "1a", 0, 0, 0], ["La", "1b", 0, 0.5, 0.281], ["La", "1c", 0.5, 0, 0.5017], ["La", "1d", 0.5, 0.5, 0.7686], ["Cu", "1a", 0, 0, 0.7033], ["Cu", "1b", 0, 0.5, 0.5717], ["Cu", "1c", 0.5, 0, 0.2126], ["Au", "1d", 0.5, 0.5, 0.063]], "relaxed_in": "r²SCAN", "starting_structure": "a calculated one from the Alexandria database"}, "values": {"magnetic_order": "ferromagnetic", "kind_of_order_is_decided_in_this_method": false, "net_moment_μB_per_formula_unit": 0.21, "magnetisation_T": 0.012, "site_moments_μB": {"La2": 0.05, "La3": 0.05}, "spin_polarisation_at_fermi_level_percent": 9, "with_spin_orbit": {"net_spin_moment_μB_per_formula_unit": 0.15}, "without_it_on_the_same_k_points": {"net_spin_moment_μB_per_formula_unit": 0.15}, "list_of_orders": [{"order": "parallel spins", "energy_meV_per_magnetic_atom": 0}, {"order": "no moments", "energy_meV_per_magnetic_atom": 2.2}]}, "ground_state": {"method": "r²SCAN", "program": "dft", "energy_above_hull_meV_per_atom": 22}, "notes_on_the_results": {"notes": ["By their coarse meshes of k-points, the list's energies can be several meV off.", "The magnetic order is undecided, since the lowest states are too close to rank with confidence. The values are for one of them. DFT often gives a metal weak moments that the real one lacks, so this one's may not be real.", "No state is clearly lower than this one, of those found from seven collinear starts. The list's distances and energies, per magnetic atom, are from rougher runs with fewer k-points, on the structure relaxed from parallel spins. With the full k-points, and relaxed only where that promised a gain, the best other state lies 1.8 meV per magnetic atom higher. One rougher run, whose opposed spins are slight within the atomic spheres, ended 0.9 meV per magnetic atom below parallel spins, and isn't counted among the other states. The atoms that count as magnetic here are half of the La."]}}